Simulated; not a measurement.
{"material": "amorphous SiO₂/largely crystalline HfO₂ with an oxide layer of 50% Ca and 50% Y", "family": "dipole layers between amorphous silica and largely crystalline hafnia", "design": {"dopant": "Ca", "codopant": "Y", "share": 50}, "added_cations_1e14_per_cm2": {"Ca": 3.63, "Y": 3.63}, "method": "Learned potentials made this structure. NEP89 quenched the two films, and PET-MAD relaxed them, and then, with every mass set to 25 u, melted the middle of the stack at 5000 K, held it at 3200 K for 4.5 ps, cooled it to 1400 K in 9 ps and then to 100 K, and relaxed it. r²SCAN at 500 eV (PAW, Γ point, dipole correction) then relaxed it for up to 12 steps, towards 0.12 eV/Å. Atoms tagged 0 stayed where the potentials put them, and those tagged 2 moved as one body. The undoped stacks' and crystalline oxides' values were calculated beforehand in the DFT code, with the same PAW files. A threshold shift is the vacuum step of a blank, which is the same stack with a layer of HfO₂, less this stack's.", "check_against_measurements": "This method missed its check: for six elements, differences between mean shifts were 0.32 V off, where 0.25 was allowed and predicting no change gives 0.44. That supports a large change's direction, and not its size. The other quantities are unchecked. No measured shift was compared for Ca. Measured with Y alone, in other stacks: −0.14 V for 0.1 nm of its oxide, and −0.22 V for 0.7 nm (Zheng et al., IEEE Transactions on Electron Devices, 2022).", "limits": "There is no silicon channel, gate metal or fixed charge, and the layer was put at the interface by hand. The potentials have no explicit long-range electrostatics. PET-MAD's energies favour large dipoles more than r²SCAN's do, so it probably exaggerates differences between layers. The slab's free faces can set its gap. The melt's height is fixed by an assumed volume for each oxide, which the added thickness mostly repeats.", "note": "This is one small glass. Its step scatters from glass to glass by 0.6 to 1.2 V, depending on the layer, so only the mean of many is a prediction. A state's shares are as the DFT code divides it among the atoms, and another division would give other shares.", "zero_of_the_shifts": "The blank only adds HfO₂ to HfO₂, which should shift nothing, yet its vacuum step lies 0.26 ± 0.05 V from that of the stack with no layer, for an unknown cause. So the zero of these shifts is unsure by about that much, and those from the blank were mostly more negative than the measured ones.", "threshold_shift_of_all_cells_V": {"mean": -0.735, "standard_error": 0.08, "cells": 128, "mean_from_the_stack_with_no_layer": -0.47}, "r2SCAN": {"vacuum_step_hafnia_less_silica_eV": -1.827, "slab_gap_eV": 4.161, "highest_filled_state_shares": {"Si": 0.03, "O": 0.95, "Hf": 0.0, "Ca": 0.0, "Y": 0.02}, "lowest_empty_state_shares": {"Si": 0.0, "O": 0.39, "Hf": 0.61, "Ca": 0.0, "Y": 0.0}, "threshold_shift_V": 1.206, "largest_force_left_eV_per_angstrom": 0.069, "dopants": {"Ca": {"effective_coordination_number": 5.13, "oxygen_bond_angstrom": 2.432, "share_of_its_oxygens_on_Si": 0.43, "share_of_its_oxygens_on_Hf": 0.62}, "Y": {"effective_coordination_number": 4.63, "oxygen_bond_angstrom": 2.231, "share_of_its_oxygens_on_Si": 0.71, "share_of_its_oxygens_on_Hf": 0.29}}, "Si_O_Si_bridges": 41, "oxygens_on_one_Si": 14, "O_O_bonds": 0}, "structure_from_the_learned_potentials": {"cell_angstrom": [10.5, 10.5, 29.0], "elements": "Si O O Si Si O O O O Si O O O Si O Si O Si O O O O Si O Si Si Si Si O O Si O O O Si Si Si Si O O O O Si O O O Si O O O O O O O O Si O O O O O O O O O Si O Si O Si O Si O O O Hf O O Hf O Hf Hf Hf O O Hf Hf O Hf O O O Hf O Hf O O O O O Hf Hf O O Hf O Hf O O O O O O Hf Hf O O Hf O O O O O Hf O Hf O O O Hf O Hf O O O Hf Hf O O Hf O O O O Ca Y O O O Ca Y O O O Y O Ca O O Ca Y O", "tags": "011110101110101011011100011100110011010010000101001111111101111000100001212211212121211222211211112122212211112111122122121122222212211212112121111111111111111111", "positions_angstrom": [[6.169, 8.598, 8.455], [5.432, 6.311, 11.864], [9.972, 3.12, 9.816], [9.048, 0.519, 11.533], [1.09, 5.773, 15.615], [3.147, 6.063, 6.696], [4.915, 5.203, 9.544], [7.966, 6.501, 5.953], [5.329, 7.954, 9.725], [7.167, 9.472, 13.046], [1.784, 7.242, 15.645], [3.481, 0.656, 8.116], [8.833, 6.359, 19.554], [1.668, 5.991, 7.386], [7.612, 10.299, 11.731], [1.436, 3.488, 6.087], [8.08, 8.101, 12.871], [4.431, 0.079, 13.688], [7.749, 8.847, 8.647], [2.545, 2.929, 13.971], [5.196, 1.076, 10.12], [1.96, 7.454, 11.43], [9.06, 3.06, 6.433], [9.16, 4.525, 7.077], [2.323, 1.757, 8.304], [10.216, 4.1, 11.123], [5.71, 6.451, 10.276], [1.642, 6.283, 10.417], [2.502, 4.258, 5.074], [5.231, 5.897, 5.296], [8.438, 7.522, 9.438], [7.31, 6.464, 9.985], [0.892, 1.212, 8.825], [1.892, 6.64, 8.866], [5.08, 1.856, 11.522], [2.042, 4.249, 13.212], [6.396, 6.218, 6.44], [9.623, 8.312, 12.21], [6.425, 4.864, 7.377], [9.197, 1.808, 7.466], [10.061, 5.794, 16.09], [5.918, 7.503, 7.296], [6.14, 3.351, 6.8], [2.119, 2.193, 6.751], [5.834, 2.175, 7.87], [3.067, 3.008, 9.108], [3.899, 4.96, 5.723], [3.025, 9.803, 13.955], [10.445, 3.09, 5.492], [4.702, 3.563, 6.051], [3.433, 5.485, 19.231], [2.667, 5.058, 10.717], [0.213, 5.536, 10.565], [1.066, 5.261, 14.028], [5.548, 9.49, 13.14], [3.78, 4.134, 10.065], [4.432, 3.319, 11.285], [9.081, 0.707, 9.919], [7.493, 2.953, 5.918], [3.366, 5.29, 13.216], [10.167, 9.888, 12.035], [9.432, 7.902, 10.649], [3.959, 1.018, 12.405], [9.209, 6.753, 8.284], [0.376, 6.528, 6.466], [5.028, 0.92, 8.534], [9.48, 1.727, 12.492], [9.854, 1.72, 8.948], [5.696, 10.062, 8.034], [9.309, 6.097, 6.836], [1.32, 4.409, 7.447], [4.981, 5.736, 13.311], [7.275, 10.044, 22.108], [7.292, 7.056, 16.339], [2.021, 2.308, 23.874], [5.525, 3.68, 22.399], [8.773, 0.986, 19.724], [8.062, 2.312, 15.381], [3.777, 6.264, 23.501], [2.062, 8.286, 20.087], [2.025, 3.678, 22.401], [5.433, 9.982, 18.497], [9.024, 8.93, 22.401], [3.544, 0.34, 18.664], [5.528, 5.118, 23.925], [7.171, 2.263, 19.66], [0.164, 7.332, 19.769], [7.274, 7.518, 21.917], [0.277, 6.265, 23.501], [0.272, 7.517, 21.917], [9.025, 7.56, 23.874], [2.055, 4.652, 16.367], [5.449, 7.396, 16.222], [5.527, 10.368, 23.924], [2.017, 4.297, 18.335], [5.695, 9.509, 16.461], [8.998, 3.424, 20.263], [5.423, 3.444, 20.263], [2.022, 7.558, 23.876], [8.78, 10.492, 16.701], [2.024, 8.929, 22.402], [7.277, 6.265, 23.5], [3.77, 7.517, 21.918], [7.323, 9.024, 18.549], [0.275, 1.016, 23.499], [0.275, 10.043, 22.111], [0.006, 2.157, 19.756], [5.825, 6.32, 19.463], [0.18, 3.22, 18.018], [4.96, 5.444, 16.706], [0.271, 2.267, 21.915], [3.872, 3.144, 18.072], [5.627, 0.914, 20.093], [6.903, 0.656, 15.873], [7.334, 7.556, 19.87], [9.025, 10.368, 23.925], [3.768, 2.267, 21.915], [5.324, 4.658, 18.469], [0.277, 4.794, 22.112], [2.026, 10.367, 23.925], [1.986, 2.974, 20.076], [5.522, 2.31, 23.87], [0.805, 5.699, 18.931], [3.877, 7.35, 19.771], [2.028, 5.117, 23.926], [3.775, 1.016, 23.499], [9.022, 2.31, 23.87], [3.775, 4.793, 22.111], [5.523, 7.559, 23.873], [9.025, 3.681, 22.399], [4.164, 8.176, 17.964], [7.276, 1.016, 23.497], [3.774, 10.043, 22.111], [0.432, 0.622, 18.406], [6.541, 1.158, 17.832], [5.524, 8.931, 22.4], [3.913, 1.959, 19.78], [7.27, 2.269, 21.914], [7.106, 3.763, 18.27], [9.214, 9.898, 18.532], [9.026, 5.118, 23.925], [9.136, 8.765, 20.348], [7.276, 4.796, 22.109], [5.413, 8.718, 20.284], [4.21, 3.508, 15.421], [10.027, 1.747, 16.344], [5.843, 4.523, 13.903], [1.054, 3.528, 12.062], [0.021, 8.414, 18.083], [9.112, 7.833, 15.331], [7.745, 3.252, 13.354], [7.75, 10.007, 14.436], [0.048, 7.774, 13.392], [0.84, 0.881, 15.077], [2.318, 7.681, 13.537], [5.102, 1.091, 14.812], [2.041, 9.43, 17.625], [8.954, 4.364, 12.043], [6.431, 2.03, 12.306], [9.051, 4.946, 17.901], [1.341, 1.176, 13.151], [4.802, 7.031, 14.319]]}, "structure_after_r2SCAN": {"cell_angstrom": [10.5, 10.5, 29.0], "elements": "Si O O Si Si O O O O Si O O O Si O Si O Si O O O O Si O Si Si Si Si O O Si O O O Si Si Si Si O O O O Si O O O Si O O O O O O O O Si O O O O O O O O O Si O Si O Si O Si O O O Hf O O Hf O Hf Hf Hf O O Hf Hf O Hf O O O Hf O Hf O O O O O Hf Hf O O Hf O Hf O O O O O O Hf Hf O O Hf O O O O O Hf O Hf O O O Hf O Hf O O O Hf Hf O O Hf O O O O Ca Y O O O Ca Y O O O Y O Ca O O Ca Y O", "tags": "011110101110101011011100011100110011010010000101001111111101111000100001212211212121211222211211112122212211112111122122121122222212211212112121111111111111111111", "positions_angstrom": [[6.169, 8.598, 8.455], [5.17, 6.209, 11.793], [9.877, 3.128, 9.764], [8.839, 0.475, 11.536], [0.54, 5.692, 15.515], [3.147, 6.063, 6.696], [4.773, 5.3, 9.403], [7.966, 6.501, 5.953], [5.302, 7.997, 9.732], [6.771, 9.391, 12.788], [1.182, 7.189, 15.684], [3.481, 0.656, 8.116], [8.003, 5.932, 19.225], [1.668, 5.991, 7.386], [7.37, 10.306, 11.592], [1.436, 3.488, 6.087], [7.667, 8.015, 12.592], [4.048, 0.005, 13.376], [7.749, 8.847, 8.647], [1.89, 2.692, 14.184], [5.211, 1.053, 10.121], [1.806, 7.347, 11.474], [9.06, 3.06, 6.433], [9.16, 4.525, 7.077], [2.323, 1.757, 8.304], [10.068, 4.078, 11.083], [5.595, 6.458, 10.231], [1.551, 6.212, 10.395], [2.502, 4.258, 5.074], [5.231, 5.897, 5.296], [8.368, 7.478, 9.408], [7.21, 6.437, 9.952], [0.892, 1.212, 8.825], [1.892, 6.64, 8.866], [4.969, 1.878, 11.474], [1.731, 4.015, 13.263], [6.396, 6.218, 6.44], [9.284, 8.219, 12.178], [6.425, 4.864, 7.377], [9.197, 1.808, 7.466], [9.453, 5.603, 15.741], [5.918, 7.503, 7.296], [6.14, 3.351, 6.8], [2.119, 2.193, 6.751], [5.834, 2.175, 7.87], [3.05, 3.008, 9.087], [3.899, 4.96, 5.723], [2.612, 9.776, 13.607], [10.445, 3.09, 5.492], [4.702, 3.563, 6.051], [2.623, 5.089, 19.06], [2.582, 4.996, 10.702], [0.104, 5.499, 10.524], [0.972, 5.306, 13.926], [5.143, 9.434, 12.774], [3.739, 4.172, 9.991], [4.581, 3.396, 11.116], [9.09, 0.715, 9.957], [7.493, 2.953, 5.918], [3.287, 4.58, 13.183], [9.866, 9.792, 12.111], [9.353, 7.844, 10.618], [3.69, 1.141, 12.234], [9.209, 6.753, 8.284], [0.376, 6.528, 6.466], [5.028, 0.92, 8.534], [9.229, 1.611, 12.614], [9.854, 1.72, 8.948], [5.696, 10.062, 8.034], [9.309, 6.097, 6.836], [1.32, 4.409, 7.447], [4.674, 5.529, 13.187], [6.447, 9.507, 21.96], [6.676, 6.68, 16.205], [1.193, 1.772, 23.726], [4.697, 3.143, 22.251], [7.98, 0.539, 19.607], [7.554, 1.992, 15.379], [2.949, 5.727, 23.353], [1.245, 7.821, 19.971], [1.197, 3.142, 22.253], [4.672, 9.568, 18.323], [8.196, 8.393, 22.253], [2.766, -0.098, 18.445], [4.699, 4.581, 23.777], [6.38, 1.84, 19.5], [-0.64, 6.872, 19.598], [6.445, 6.981, 21.769], [-0.551, 5.728, 23.353], [-0.556, 6.98, 21.769], [8.196, 7.023, 23.726], [1.332, 4.545, 16.349], [4.831, 7.032, 16.112], [4.698, 9.832, 23.776], [1.226, 3.882, 18.187], [5.044, 9.153, 16.253], [8.176, 2.959, 20.13], [4.611, 2.969, 20.114], [1.194, 7.022, 23.728], [8.108, 9.981, 16.561], [1.196, 8.392, 22.255], [6.448, 5.728, 23.352], [2.941, 6.98, 21.77], [6.522, 8.561, 18.403], [-0.553, 0.479, 23.351], [-0.553, 9.506, 21.963], [-0.803, 1.746, 19.61], [4.994, 5.853, 19.396], [-0.6, 2.79, 17.832], [4.335, 5.055, 16.551], [-0.557, 1.73, 21.767], [3.067, 2.723, 17.958], [4.822, 0.469, 19.891], [6.318, 0.312, 15.754], [6.522, 7.074, 19.713], [8.197, 9.831, 23.777], [2.94, 1.73, 21.767], [4.509, 4.23, 18.343], [-0.552, 4.257, 21.964], [1.197, 9.83, 23.777], [1.172, 2.52, 19.956], [4.694, 1.773, 23.722], [-0.028, 5.209, 18.856], [3.067, 6.948, 19.598], [1.2, 4.58, 23.778], [2.947, 0.479, 23.351], [8.194, 1.773, 23.722], [2.947, 4.256, 21.963], [4.694, 7.022, 23.725], [8.197, 3.144, 22.251], [3.503, 7.754, 17.784], [6.448, 0.479, 23.35], [2.946, 9.506, 21.963], [-0.373, 0.192, 18.301], [5.893, 0.731, 17.701], [4.696, 8.394, 22.252], [3.09, 1.495, 19.612], [6.442, 1.732, 21.766], [6.304, 3.368, 18.128], [8.406, 9.446, 18.447], [8.198, 4.582, 23.777], [8.314, 8.267, 20.208], [6.448, 4.259, 21.961], [4.604, 8.28, 20.136], [4.014, 3.203, 15.071], [9.453, 1.204, 16.29], [5.734, 4.53, 13.864], [0.848, 3.452, 12.007], [-0.761, 7.995, 17.941], [8.475, 7.689, 15.271], [7.559, 3.214, 13.389], [7.229, 9.776, 14.268], [-0.398, 7.63, 13.403], [0.407, 0.185, 15.214], [1.856, 7.635, 13.55], [4.625, 0.866, 14.653], [1.23, 9.073, 17.254], [8.778, 4.265, 11.989], [6.189, 1.939, 12.478], [8.225, 4.61, 17.473], [0.919, 0.868, 13.332], [4.174, 6.785, 14.167]]}, "run_times": ["melt and quench of 2 cells with the learned potential PET-MAD, 64 runs (162 atoms): 2,284 to 5,014 s each on 4 vCPUs (AMD EPYC, Intel Xeon).", "r²SCAN relaxation, 128 runs (162 atoms): 101 to 951 s each on 16 vCPUs (AMD EPYC, Intel Xeon).", "HSE06 single point, 4 runs (162 atoms): 421 to 576 s each on 16 vCPUs (AMD EPYC)."]}